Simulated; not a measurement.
{"formula": "Li2SiF6", "space_group": "P321", "property": "second-order optical susceptibility", "method": {"name": "r²SCAN perturbation theory to third order, for the electrons at low frequency with the ions held", "program": "The DFT code, with our own scripts for the figures over directions", "known_error": "In our tests on 17 crystals with gaps over 1.5 eV in r²SCAN, a main entry was typically 15% from the one measured with infrared light and at worst 3 times it, in NaNO₂, and small entries were far rougher."}, "notes": ["The response has local fields but no excitons, and keeps r²SCAN's own gap, which is about 9.6 eV on its k-mesh, though a mesh can miss the band edges.", "d is half of χ⁽²⁾, in Voigt's notation with x along a and z along c. Symmetry, and Kleinman's at low frequency, gives the entries that aren't listed, and all change sign in the inverted crystal.", "A powder's d is Kurtz and Perry's root mean square over orientations, which ignores phase matching. The largest d is a size, without its sign.", "Miller's ratio is the powder's d over the cube of the mean linear susceptibility.", "The remaining notes are on the crystal's structure and ground state.", "The gap of a halide in r²SCAN is typically 25 to 35% too narrow, by our tests."], "structure": {"cell": {"a": 8.164, "c": 4.505}, "sites": [["Li", "3e", 0.3681, 0, 0], ["Li", "3f", 0.7028, 0, 0.5], ["Si", "1a", 0, 0, 0], ["Si", "2d", "1/3", "2/3", 0.5114], ["F", "6g", 0.0943, 0.197, 0.7869], ["F", "6g", 0.1372, 0.5823, 0.7261], ["F", "6g", 0.2261, 0.4697, 0.2972]], "relaxed_in": "r²SCAN", "starting_structure": "a calculated one from the Materials Project"}, "values": {"powder_d_pm_per_V": 0.0, "largest_d_with_pump_and_harmonic_polarised_alike_pm_per_V": 0.01, "light_polarised_for_that_d": "along a", "d_pm_per_V": {"d11": -0.01}, "refractive_indices_for_light_polarised": {"across c": 1.392, "along c": 1.384}, "miller_ratio_pm_per_V": 0.005}, "ground_state": {"method": "r²SCAN", "program": "dft", "energy_above_hull_meV_per_atom": 0, "magnetic_order": "none"}, "run_times": {"this_property": ["r²SCAN DFPT Raman tensors and χ⁽²⁾ with their ground state (27 atoms, 16 k-points, 45-point k-mesh for the density and further k-points of its own for the field's response): 28 s on 16 vCPUs (AMD EPYC)."]}}